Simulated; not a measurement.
{"formula": "Rb2TeBr6", "space_group": "I4/m", "property": "orbital make-up of the electronic states", "method": {"name": "r²SCAN+rVV10, with Löwdin's projections of the states", "program": "our DFT code", "known_error": "In our tests on 61 crystals, our DFT code and VASP agreed within 0.05 eV on a centre and 1 point on a share nine times in ten, but another choice of orbitals often changes a share by 10 to 60% of itself, and typically moves a centre by 0.1 eV, or by 0.3 for an early metal's d and 0.7 for a metal's p."}, "notes": ["Our DFT code projects the states on free atoms' orbitals, made orthogonal by Löwdin's method, and our own script averages over energy, so counts and shares are approximate.", "A shell's centre is the mean energy of the middle 80% of its filled states, over all its element's atoms, and its marks are the means around their 10% and 90% points. Its count includes its share of the bonds, so a formally empty shell has one too.", "Energies are from the valence-band top, and states are counted down to −17 eV. A shell may have gaps between its marks, so its centre is a mean and needn't be a level. Weight in a distant band can pull a mark far out, and the centre too.", "The shares of the highest filled and the lowest empty state are means over any states that are degenerate with them. Those within 0.3 eV can differ, since a flatter band nearby can outweigh that state.", "The rest of the states lies in shells that aren't named, such as most elements' outer s, or in no orbital, as between the atoms. Most metals' empty p shells aren't projected on, so their neighbours' counts and shares take in part of that weight.", "These states are calculated without spin–orbit coupling, which would split Br 4p, Rb 4p and Te 5p.", "The remaining notes are on the crystal's structure and ground state.", "The gap of a halide in r²SCAN+rVV10 is typically 25 to 35% too narrow, by our tests."], "structure": {"cell": {"a": 7.484, "c": 10.95}, "sites": [["Rb", "4d", 0, 0.5, 0.25], ["Te", "2a", 0, 0, 0], ["Br", "4e", 0, 0, 0.248], ["Br", "8h", 0.2205, 0.287, 0]], "relaxed_in": "r²SCAN+rVV10", "starting_structure": "a calculated one from the Materials Project"}, "values": {"filled_shells": {"Rb 4p": {"electrons_per_atom": 6.0, "centre_eV": -9.77, "lower_mark_eV": -9.8, "upper_mark_eV": -9.7}, "Te 5s": {"electrons_per_atom": 2.0, "centre_eV": -10.87, "lower_mark_eV": -15.3, "upper_mark_eV": -1.7}, "Te 5p": {"electrons_per_atom": 2.9, "centre_eV": null, "lower_mark_eV": null, "upper_mark_eV": -4.1}, "Br 4p": {"electrons_per_atom": 5.4, "centre_eV": -1.74, "lower_mark_eV": -3.8, "upper_mark_eV": -0.8}}, "shares_within_0.3_eV_of_the_valence_band_top_percent": {"Br 4p": 85, "Te 5s": 14, "the rest": 1}, "shares_within_0.3_eV_of_the_conduction_band_bottom_percent": {"Te 5p": 52, "Br 4p": 40, "the rest": 8}, "shares_of_the_highest_filled_state_percent": {"Br 4p": 85, "Te 5s": 14, "the rest": 1}, "shares_of_the_lowest_empty_state_percent": {"Te 5p": 54, "Br 4p": 38, "the rest": 8}}, "ground_state": {"method": "r²SCAN+rVV10", "program": "our DFT code", "energy_above_hull_meV_per_atom": 0, "magnetic_order": "none"}, "notes_on_the_results": {"notes": ["Part of Te 5p lies far down, among the s bands, which pull its lower mark down to −12.0 eV, and can pull its centre too, which comes out at −5.02 eV, so neither is given as a value.", "The highest energy at which Rb 4p holds most of the states is −9.71 eV, and the next band begins 4.75 eV above that."]}, "run_times": {"this_property": ["Our DFT code, r²SCAN+rVV10 single point with density of states (9 atoms, 5×5×5 k-mesh, 10×10×10 k-mesh for the density of states): 16 s on 16 vCPUs (AMD EPYC)."]}}